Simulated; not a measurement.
{"formula": "Cs2SrPuO4", "space_group": "P2/m", "property": "relaxed structure and formation energy", "method": {"name": "r²SCAN", "program": "dft", "known_error": "On compounds of Pa to Cm in our tests, with or without rVV10, it missed over 50 measured formation enthalpies by 0.07 to 0.08 eV per atom and 147 volumes by 2.2% on average."}, "notes": ["A learned potential took the relaxation's first steps, and DFT finished it. No distortion of lower symmetry was looked for, except any that an order of spins or orbitals brings, so the crystal may be unstable against one.", "The values with spin–orbit coupling rest on a further run, with no atom moved and the spins started along c. All the others leave it out. With Pa to Cm we haven't tested the coupling's effect on the formation energy against measurement, and it can differ much between functionals and between programs.", "The hull is built from a list of measured and predicted phases of these elements, in the same method. Most of those were relaxed by a learned potential and then loosely by DFT, which in a few left the potential's cell as it was.", "In our tests the cohesive energies of Th to Cm missed by up to 1 eV per atom.", "The density takes Pu's mass number as 244.", "A label such as Cs1 counts that element's sites, in the structure's order.", "The formation energy is relative to bcc Cs, fcc Sr (ferromagnetic in r²SCAN, unlike the real metal; the moments lower that metal by about 8 meV per Sr atom), distorted δ-Pu (not its usual form, antiferromagnetic in r²SCAN, unlike the real metal) and O₂ molecules.", "Our list of phases has no other structure of this formula, so none was compared.", "A partly filled 5f shell has several states in r²SCAN, and a calculation can end in one that is up to 0.1 eV per atom above the lowest, with another gap and another ranking of the magnetic orders.", "The moments on plutonium are the spins alone, without the orbital moment, which opposes the spin and is usually as large or larger. The real moments on plutonium, and their order, may be quite different, or they may vanish.", "Plutonium has no stable isotope, so this crystal is radioactive.", "Its gap is called direct or indirect in the zone of the magnetic cell, which is twice as large as the crystal's primitive cell and folds its bands. r²SCAN puts the filled 5f levels of plutonium too high and the empty ones too low, so the real gap may be much wider than r²SCAN's, as it was by 1.5 to 2 eV in our tests of three dioxides.", "With spin–orbit coupling a gap in r²SCAN is usually too narrow, so it needn't be nearer the real one than the gap without.", "r²SCAN can choose the wrong magnetic order, or give one to a crystal that really has none."], "values": {"formation_energy_eV_per_atom": -2.58, "energy_above_hull_meV_per_atom": 0, "cohesive_energy_eV_per_atom": 4.8, "band_gap_eV": 1.37, "gap_is_direct": false, "least_direct_gap_eV": 1.42, "density_g_per_cm3": 6.86, "volume_Å3_per_atom": 20.01, "magnetic_order": "antiferromagnetic", "kind_of_order_is_decided_in_this_method": true, "net_moment_μB_per_formula_unit": 0.0, "formation_energy_with_spin_orbit_eV_per_atom": -2.594, "band_gap_with_spin_orbit_eV": 1.11, "dimensions_of_bonding": 3, "is_polar": false, "nearest_neighbours_Å": {"Pu–O": 2.18, "Sr–O": 2.53, "Cs–O": 3.01}, "neighbours": {"Cs1": "6 O (4 at 3.13 and 2 at 3.34 Å)", "Cs2": "6 O (2 at 3.01 and 4 at 3.03 Å)", "Sr": "6 O (4 at 2.53 and 2 at 2.57 Å) [SrO₆ octahedron, angles 75 to 105°]", "Pu": "6 O (2 at 2.18 and 4 at 2.36 Å) [PuO₆ octahedron, angles 78 to 102°]", "O1": "1 Pu at 2.18 Å, 2 Sr at 2.53 Å and 3 Cs (2 at 3.03 and 1 at 3.34 Å)", "O2": "2 Pu at 2.36 Å, 1 Sr at 2.57 Å and 3 Cs (1 at 3.01 and 2 at 3.13 Å)"}, "shortest_distances_of_other_pairs_Å": {"Cs–Cs": 3.67, "Sr–Sr": 3.67, "Pu–Pu": 3.67, "Sr–Pu": 3.68}, "lowest_mixture_of_other_formulas": [{"formula": "Cs2PuO3", "space_group": "Cmc2_1", "share_of_atoms": 0.375, "formation_energy_eV_per_atom": -2.426, "structure_is_by_analogy": true}, {"formula": "Cs3Sr2PuO6", "space_group": "C2/m", "share_of_atoms": 0.375, "formation_energy_eV_per_atom": -2.514, "structure_is_from": "Alexandria"}, {"formula": "Sr2PuO4", "space_group": "Pbam", "share_of_atoms": 0.219, "formation_energy_eV_per_atom": -3.273, "structure_is_by_analogy": true}, {"formula": "Cs", "share_of_atoms": 0.031}], "energy_above_that_mixture_meV_per_atom": -11}, "structure": {"cell": {"a": 6.371, "b": 3.675, "c": 7.185, "beta": 107.88}, "sites": [["Cs", "1a", 0, 0, 0], ["Cs", "1e", 0.5, 0.5, 0], ["Sr", "1f", 0, 0.5, 0.5], ["Pu", "1g", 0.5, 0, 0.5], ["O", "2m", 0.2652, 0, 0.6652], ["O", "2n", 0.2991, 0.5, 0.3289]], "relaxed_in": "r²SCAN", "before_relaxation": {"source": "a calculated one from the Alexandria database", "space_group": "P2/m", "cell": {"a": 6.415, "b": 3.689, "c": 7.242, "beta": 107.98}, "sites": [["Cs", "1a", 0, 0, 0], ["Cs", "1e", 0.5, 0.5, 0], ["Sr", "1f", 0, 0.5, 0.5], ["Pu", "1g", 0.5, 0, 0.5], ["O", "2m", 0.2677, 0, 0.6638], ["O", "2n", 0.2994, 0.5, 0.3292]]}}, "notes_on_the_results": {"notes": ["Through its 6 O, Sr shares edges with 2 Sr and 4 Pu. Through its 6 O, Pu shares edges with 4 Sr and 2 Pu. That count leaves out Cs."]}, "run_times": {"relaxation_and_ground_state": ["The learned potential PET-OMat, first guess at the structure, which DFT may not use (8 atoms): 8 s on 4 vCPUs (AMD EPYC).", "r²SCAN single point, 15 runs (spin-polarised): from 9 s (8 atoms, 54 k-points, light settings) to 48 s (16 atoms, 36 k-points, light settings) on 4 vCPUs, summing to 5.8 min.", "r²SCAN single point, 3 runs (spin-polarised): from 20 s (8 atoms, 240 k-points) to 28 s (16 atoms, 120 k-points) on 16 vCPUs (Intel Xeon), summing to 70 s.", "r²SCAN relaxation, 2 runs (spin-polarised): 37 s (8 atoms, 60 k-points, 7 steps) and 82 s (16 atoms, 120 k-points, 4 steps) on 16 vCPUs (Intel Xeon).", "r²SCAN single point with band energies, 3 runs (16 atoms, 120 k-points, spin-polarised): from 32 s (bands at 38 k-points) to 44 s (bands at 76 k-points) on 16 vCPUs (Intel Xeon), summing to 2.0 min.", "r²SCAN single point with band energies (16 atoms, 3×3×3 k-mesh, bands at 10 k-points, spin-polarised): 23 s on 4 vCPUs (AMD EPYC).", "r²SCAN+SOC single point with band energies, 2 runs (16 atoms, 3×3×3 k-mesh): 2.0 min (bands at 10 k-points) and 4.5 min (with a search for the band edges over many further k-points) on 16 vCPUs.", "Together these used 3.5 vCPU-hours."]}}